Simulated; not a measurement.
{"material": "amorphous Ti₈₀Zn₂₀ oxide", "family": "optical oxide films and glasses", "design": {"base": "Ti", "second": "Zn", "second_percent": 20, "third": null, "third_percent": 0, "fourth": null, "fourth_percent": 0}, "nominal_atomic_percent": {"O": 64.29, "Ti": 28.57, "Zn": 7.14}, "method": "The learned potential PET-MAD-S 1.6 cooled 6 melts of about 98 atoms (starting temperature 2800 to 3100 K) at 62 to 68 K/ps, with its pressure corrected to DFT's, to 45% of their starting temperature, and then to 300 K in a few ps. r²SCAN+rVV10 then relaxed each glass's atoms and volume at 0 K. Springs kept the hot anions from pairing. So fast a quench leaves more disorder than a real glass has, and the composition may really crystallise or unmix. VASP then calculated the cells in r²SCAN+rVV10 at one k-point, without spin. A cell counts as relaxed if no force is over 0.15 eV/Å. A learned potential proposes how the ions follow a strain or a field, and directions in which it slides are pinned. That can leave one cell's modulus a fifth too high. The moduli are Voigt's averages, an upper bound. Neighbours are counted within 1.32 times the cation's usual distance to its three nearest anions, and their means are over the cations. The mean bond length averages each kind of bond's median. The formation energy is from the elements' crystals and molecules, whose runs had their own cutoff and k-meshes, with no correction. The electrons' responses are plain r²SCAN's. The spectrum is of independent electrons on a finer mesh, with the empty bands raised by HSE06's shift. Tauc's line is fitted where α is 30,000 to 200,000 per cm, and no gap is given where it ends well below the cells' lowest transitions. The index is at 633 nm, from ε∞ in a finite field, with that spectrum's dispersion.", "check_against_measurements": {"summary": "Against measurements on dense films and bulk glasses of oxides and oxynitrides, this method's mean error, and its root-mean-square error in a change, were: density 1% low and 5% (45 cases); Young's modulus 18% low and 21% (29 cases); index 1% high and 3% (34 cases); dielectric constant κ 3% low and 37% (76 cases); Tauc gap 13% low and 23% (31 cases, and 1 with no value). Over amorphous materials of all sorts, they were 1% high and 2% for 50 bond lengths, and 1% high and 13% for 53 coordination numbers. No formation energy or thermal conductivity was compared.", "properties": {"density": {"bar": "met", "least_change_taken_as_resolved": "12%"}, "Young's modulus": {"bar": "missed, with an error in a change of 21% (23% among films), against a bar of 11% and 64% for predicting no change", "least_change_taken_as_resolved": "26%"}, "refractive index": {"bar": "missed, with an error in a change of 4.1% among films, against a bar of 3.5% and 19% for predicting no change", "least_change_taken_as_resolved": "7%"}, "dielectric constant κ": {"bar": "missed, with an error in a change of 37% (45% among films), against a bar of 15% and 90% for predicting no change", "least_change_taken_as_resolved": "57%"}, "Tauc gap": {"bar": "missed, with an error in a change of 23%, against a bar of 9% and 39% for predicting no change", "least_change_taken_as_resolved": "26%"}, "mean bond length": {"bar": "missed, with an error in a change of 2.7% among films, against a bar of 2% and 22% for predicting no change", "least_change_taken_as_resolved": "4%"}, "mean coordination number": {"bar": "missed, with an error in a change of 13% (15% among films), against a bar of 10% and 69% for predicting no change", "least_change_taken_as_resolved": "17%"}}}, "density_g_per_cm3": {"mean": 4.197, "standard_error": 0.024, "cells": 5}, "youngs_modulus_gpa": {"mean": 112.429, "standard_error": 10.295, "cells": 5}, "refractive_index": {"mean": 2.376, "standard_error": 0.014, "cells": 3}, "static_dielectric_constant": {"mean": 30.102, "standard_error": 0.504, "cells": 3}, "tauc_gap_ev": {"mean": 4.003, "standard_error": 0.018, "cells": 3}, "mean_coordination": {"mean": 5.389, "standard_error": 0.011, "cells": 5}, "mean_bond_length_angstrom": {"mean": 1.946, "standard_error": 0.002, "cells": 5}, "formation_energy_ev_per_atom": {"mean": -3.057, "standard_error": 0.005, "cells": 5}, "reuss_lower_bound_on_youngs_modulus_gpa": 97.997, "neighbours": {"O": {"Ti": {"number": 2.473, "median_distance_angstrom": 1.933}, "Zn": {"number": 0.521, "median_distance_angstrom": 2.007}}, "Ti": {"O": {"number": 5.564, "median_distance_angstrom": 1.933}}, "Zn": {"O": {"number": 4.686, "median_distance_angstrom": 2.007}}}, "spectrum": {"note": "Near and below the gap it includes the defect states that so fast a quench leaves.", "photon_energy_ev": [3.0, 3.5, 4.0, 4.5, 5.0, 5.5, 6.0, 6.5, 7.0], "epsilon_2": [0.0, 0.0, 0.017, 1.186, 4.238, 6.837, 7.192, 6.477, 5.855]}, "notes_on_the_results": {"remarks": ["Cell 1 gave no relaxation. The relaxation stalled.", "HSE06's highest filled and lowest empty levels at Γ, which may be a defect's, lie 4.07, 3.96, 4.15 eV apart in the cells. It puts the six levels on each side of the gap 1.21 eV further apart, on average, than r²SCAN does.", "Tauc's line is fitted to the cells' mean r²SCAN spectrum of independent electrons, raised by that much, where α is 30,000 to 200,000 cm⁻¹. α first reaches 10,000 cm⁻¹ at 4.15 eV and 100,000 cm⁻¹ at 4.55 eV.", "The cells' own indices are 2.402, 2.371, 2.355, and those cells' mean density is 4.225 g/cm³."]}, "run_times": ["melt and quench on the learned potential PET-MAD-S 1.6 (with VASP's single points, to correct its pressure), 6 runs (98 to 101 atoms): 9,150 to 12,760 s each on 4 vCPUs (AMD EPYC).", "r²SCAN+rVV10 relaxation in VASP, 6 runs (98 to 101 atoms): 1,065 to 18,581 s each on 16 vCPUs (AMD EPYC, Intel Xeon).", "r²SCAN response to a field in VASP, 3 runs (98 atoms): 967 to 4,463 s each on 16 vCPUs (AMD EPYC, Intel Xeon).", "r²SCAN+rVV10 force constants in VASP, 3 runs (98 atoms): 1,789 to 5,749 s each on 16 vCPUs (AMD EPYC, Intel Xeon).", "r²SCAN+rVV10 elastic constants in VASP, 5 runs (98 atoms): 2,116 to 10,248 s each on 16 vCPUs (AMD EPYC, Intel Xeon).", "HSE06 levels in VASP, 3 runs (98 atoms): 304 to 361 s each on 16 vCPUs (AMD EPYC).", "r²SCAN optical spectrum in VASP, 3 runs (98 atoms): 581 to 759 s each on 16 vCPUs (AMD EPYC, Intel Xeon)."]}